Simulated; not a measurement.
{"formula": "BaScIrO6", "space_group": "P312", "property": "magnetic ground state among collinear orders", "method": {"name": "r²SCAN", "program": "The DFT code, and the DFT code for spin–orbit coupling, in r²SCAN's locally collinear form", "known_error": "On insulators without a U in our tests, it told rightly whether a magnet has a net moment or is an antiferromagnet in 124 of 135, missed measured ordered moments by 0.4 μB on average, and gave an order to 9 of 22 that really have none. Its competing phases and elements may have used any of our builds. Put on one zero, their energies agreed within 0.13 meV per atom in nine of ten, but about one magnetic run in fifty ended in another state."}, "notes": ["The moments are spins alone, and a site's is that within a sphere whose radius is about 0.4 of its atom's shortest bond. That holds only a third to three quarters of a 4d or 5d ion's spin.", "The values with spin–orbit coupling rest on a further run, with no atom moved and the spins started along c. All the others leave it out.", "The magnetic orders were compared without spin–orbit coupling, which is strong on Ir, and can change which is lowest."], "caution": "Some of these results are doubtful; see the notes after them.", "values": {"magnetic_order": "antiferromagnetic", "kind_of_order_is_decided_in_this_method": true, "net_moment_μB_per_formula_unit": 0.0, "site_moments_μB": {"Ir": [0.72, -0.72], "O": {"from": -0.19, "to": 0.19}}, "with_spin_orbit": {"sizes_of_spin_moments_μB": {"Ir": 0.63, "O": {"from": 0.05, "to": 0.17}}}, "without_it_on_the_same_k_points": {"sizes_of_spin_moments_μB": {"Ir": 0.72, "O": {"from": 0.03, "to": 0.19}}}, "list_of_orders": [{"order": "the ground state's order (spins opposed in half of the Ir–Ir pairs at 5.33 Å, all at 5.36 Å and none at 5.67 Å)", "energy_meV_per_magnetic_atom": -0.1}, {"order": "parallel spins", "energy_meV_per_magnetic_atom": 0}, {"order": "spins opposed in none of the Ir–Ir pairs at 5.33 Å, none at 5.36 Å and all at 5.67 Å", "energy_meV_per_magnetic_atom": 3.9}, {"order": "spins opposed in all of the Ir–Ir pairs at 5.33 Å, none at 5.36 Å and all at 5.67 Å", "energy_meV_per_magnetic_atom": 13.1}]}, "structure": {"cell": {"a": 5.344, "c": 5.682}, "sites": [["Ba", "1a", 0, 0, 0], ["Sc", "1d", "1/3", "2/3", 0.5], ["Ir", "1f", "2/3", "1/3", 0.5], ["O", "6l", 0.3943, 0.027, 0.6916]], "relaxed_in": "r²SCAN", "starting_structure": "a calculated one from the Alexandria database"}, "ground_state": {"method": "r²SCAN", "program": "The DFT code, and the DFT code for spin–orbit coupling, in r²SCAN's locally collinear form", "energy_above_hull_meV_per_atom": 102}, "notes_on_the_results": {"notes": ["By their coarse meshes of k-points, the list's energies can be several meV off.", "Spins are opposed in 2/3 of the Ir–Ir pairs at 5.34 Å and in none at 5.68 Å. The spins form alternating (100) layers, 4.6 Å apart.", "This is the lowest state found from 13 collinear starts. The list's distances and energies, per Ir, are from rougher runs with fewer k-points, on one structure close to the final one. With the two compared states relaxed and with the full k-points, this state lies 4.6 meV per Ir below parallel spins. The list leaves out further states, from +18.8 up.", "The starting structure's symmetry leaves electrons in a partly filled degenerate level, so strains that split it were tried too, and led to this state. Parallel spins weren't found with the same distortion, so the small difference between the two may hold more than a coupling of the spins.", "A distortion to a lower symmetry strains the crystal by up to 0.9% and shifts atoms by up to 0.04 Å, which is averaged out in the structure that is given. Before that averaging, Ir has 6 O (2 at 1.87, 2 at 1.90 and 2 at 1.92 Å).", "Without a U, the gap in r²SCAN of a compound with moments on an open d shell can be several times too narrow.", "The two runs' gaps are 0.16 eV with the coupling and 0.19 eV without it. The gap with the coupling is given as it stands, so its difference from the ground state's own gap includes the change of PAW data. The spins' common axis was held where it started, and another may be lower in energy.", "With spin–orbit coupling, Ir's spin density can point many ways within each atom, and r²SCAN has no unique form for that. The run with it takes the locally collinear form, which follows the spin's direction at each point. The gap and Ir's spin can depend strongly on that choice, and on the code. The projected form, which is the DFT code's default and takes only the spin along one axis, tends to give narrower gaps, and the multicollinear form wider ones. None is known to be the most accurate.", "The integral of the spin density's size, whatever its direction, is 1.89 μB per formula unit with the coupling and 2.02 without it."]}}